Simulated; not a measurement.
{"formula": "Cu3SbS4", "space_group": "I-42m", "property": "phonon spectrum", "method": {"name": "harmonic phonons by finite displacements in r²SCAN", "program": "The DFT code for the forces and phonopy 4.13 for the interpolation, with our own scripts for the force constants and sums", "known_error": "In our tests on crystals that r²SCAN makes metals without moments, the entropy at 298 K was typically 2% from the measured one and at worst 13% too low (13 crystals), the highest optical frequency at Γ, without any longitudinal shift, typically 4% and at worst 14% (14), and the zone's boundary wasn't tested."}, "notes": ["The force constants are from frozen waves at 4 distinct wavevectors, on a superlattice that is at least 10 Å across.", "The electrons are smeared by 0.15 eV, which weakens any anomaly that comes from the Fermi surface.", "The sums over the modes are given whether or not the crystal survives to each temperature, and leave out anharmonicity, thermal expansion and the electrons' part.", "The k-points can move a metal's low modes far: in our tests a denser mesh raised one by half in one metal, and made a large imaginary one real in another.", "An instability that the Fermi surface causes between the calculated wavevectors could be missed, as could a weak one to a uniform strain.", "The Debye temperature is that of a Debye spectrum with the same mean frequency, and can lie far from the usual one, which rests on the sound waves.", "The dispersion's lines are in the reciprocal axes of the conventional cell, and run from Γ up to the wave that doubles the primitive cell. A point with * is interpolated, which is least sure for the lowest branches, and can make a real mode imaginary.", "Wavevectors q are in the reciprocal axes of the conventional cell.", "The values leave out spin–orbit coupling.", "The remaining notes are on the crystal's structure and ground state.", "r²SCAN puts Cu's and Ag's filled d levels too high, so such a compound's gap is typically 0.6 to 1.1 eV too narrow, and can close."], "caution": "Some of these results are doubtful; see the notes after them.", "values": {"has_imaginary_modes": false, "highest_frequency_cm-1": 327, "optical_frequencies_at_gamma_cm-1": [74, 74, 85, 93, 93, 97, 143, 143, 150, 230, 230, 234, 248, 273, 273, 281, 297, 298, 299, 299, 315], "frequencies_at_zone_boundary_cm-1": {"q = (0, 0, 1)": [57, 57, 68, 68, 73, 81, 81, 85, 115, 123, 147, 147, 239, 239, 240, 253, 263, 263, 281, 292, 302, 306, 306, 327], "q = (1/2, 1/2, 0)": [57, 59, 62, 63, 63, 70, 77, 96, 133, 134, 135, 140, 240, 242, 247, 251, 257, 260, 276, 291, 303, 306, 310, 323], "q = (1/2, 0, 1/2)": [63, 66, 73, 74, 79, 84, 93, 97, 124, 126, 142, 143, 240, 250, 253, 261, 265, 268, 275, 282, 282, 304, 324, 327]}, "dispersion_cm-1": {"(ζ, 0, 0)": {"ζ = 0": [0, 0, 0, 74, 74, 85, 93, 93, 97, 143, 143, 150, 230, 230, 234, 248, 273, 273, 281, 297, 298, 299, 299, 315], "ζ = 1/4*": [40, 45, 68, 77, 77, 82, 87, 91, 98, 142, 142, 148, 232, 234, 240, 265, 269, 270, 281, 288, 292, 303, 311, 317], "ζ = 1/2*": [63, 68, 69, 70, 84, 89, 90, 96, 118, 134, 137, 145, 241, 249, 254, 261, 263, 274, 275, 277, 283, 306, 323, 326], "ζ = 3/4*": [60, 68, 71, 73, 74, 84, 85, 88, 120, 127, 141, 146, 241, 246, 249, 257, 261, 267, 275, 278, 295, 307, 322, 326], "ζ = 1": [57, 57, 68, 68, 73, 81, 81, 85, 115, 123, 147, 147, 239, 239, 240, 253, 263, 263, 281, 292, 302, 306, 306, 327]}, "(ζ, ζ, 0)": {"ζ = 0": [0, 0, 0, 74, 74, 85, 93, 93, 97, 143, 143, 150, 230, 230, 234, 248, 273, 273, 281, 297, 298, 299, 299, 315], "ζ = 1/8*": [27, 30, 52, 75, 78, 81, 89, 92, 97, 142, 143, 149, 230, 233, 234, 259, 268, 275, 279, 292, 296, 301, 306, 316], "ζ = 1/4*": [45, 56, 73, 74, 77, 86, 89, 91, 94, 139, 142, 147, 234, 237, 240, 261, 266, 275, 281, 285, 296, 304, 310, 319], "ζ = 3/8*": [56, 64, 66, 71, 71, 74, 74, 94, 119, 135, 140, 143, 238, 244, 247, 248, 255, 270, 278, 293, 298, 306, 309, 322], "ζ = 1/2": [57, 59, 62, 63, 63, 70, 77, 96, 133, 134, 135, 140, 240, 242, 247, 251, 257, 260, 276, 291, 303, 306, 310, 323]}, "(0, 0, ζ)": {"ζ = 0": [0, 0, 0, 74, 74, 85, 93, 93, 97, 143, 143, 150, 230, 230, 234, 248, 273, 273, 281, 297, 298, 299, 299, 315], "ζ = 1/4*": [21, 21, 37, 73, 73, 83, 91, 91, 95, 144, 144, 148, 229, 231, 231, 258, 271, 271, 281, 291, 298, 300, 300, 319], "ζ = 1/2*": [39, 39, 70, 72, 72, 79, 87, 87, 91, 143, 145, 145, 227, 234, 234, 268, 268, 272, 279, 281, 300, 303, 303, 324], "ζ = 3/4*": [51, 51, 70, 70, 74, 83, 83, 86, 98, 134, 147, 147, 233, 237, 237, 262, 265, 265, 281, 287, 302, 305, 305, 327], "ζ = 1": [57, 57, 68, 68, 73, 81, 81, 85, 115, 123, 147, 147, 239, 239, 240, 253, 263, 263, 281, 292, 302, 306, 306, 327]}}, "density_of_states": {"bin_width_cm-1": 20, "percent_of_modes": [0, 1, 4, 17, 12, 2, 7, 7, 0, 0, 0, 4, 12, 13, 8, 8, 5]}, "mean_frequency_cm-1": 185, "mean_frequency_by_element_cm-1": {"Cu": 116, "Sb": 137, "S": 248}, "debye_temperature_of_the_mean_frequency_K": 355, "widest_gap_cm-1": 77, "branch_groups": [{"branches": 12, "range_cm-1": [0, 150], "kinetic_energy_percent": {"Cu": 66, "Sb": 20, "S": 14}}, {"branches": 12, "range_cm-1": [227, 327], "kinetic_energy_percent": {"S": 86}}], "zero_point_energy_meV_per_atom": 34.4, "vibrational_free_energy_meV_per_atom": {"50 K": 34, "100 K": 30, "200 K": 11, "298 K": -19, "600 K": -151, "1000 K": -386}, "vibrational_entropy_J_per_K_mol_atoms": {"50 K": 4.2, "100 K": 11.7, "200 K": 24.2, "298 K": 33.1, "600 K": 49.7, "1000 K": 62.3}, "isochoric_heat_capacity_J_per_K_mol_atoms": {"50 K": 7.5, "100 K": 14.5, "200 K": 21.0, "298 K": 23.0, "600 K": 24.4, "1000 K": 24.8}, "isochoric_specific_heat_at_298_K_J_per_g_K": 0.418, "mean_on_site_force_constant_N_per_m": {"Cu": 64, "Sb": 195, "S": 127}, "rms_displacement_along_one_axis_at_298_K_Å": {"Cu": 0.124, "Sb": 0.091, "S": 0.1}, "rms_displacement_along_one_axis_at_0_K_Å": {"Cu": 0.053, "Sb": 0.038, "S": 0.052}, "rms_displacement_by_axis_at_298_K_Å": {"Cu": {"c": 0.125, "perpendicular to c": 0.124}, "Sb": {"c": 0.089, "perpendicular to c": 0.091}, "S": {"c": 0.099, "perpendicular to c": 0.1}}}, "measured": ["Measured on Cu3SbS4 (I-42m): highest zone-centre phonon 344 cm⁻¹ (film, Raman).", "Measured on Cu3SbS4 (I-42m): highest zone-centre phonon 340 cm⁻¹ (nanostructure, micro-Raman).", "Measured: standard entropy 298 J/(mol K) (298 K, EMF).", "Measured: standard entropy 37.2 J/(K·mol of atoms) (298 K, EMF)."], "structure": {"cell": {"a": 5.371, "c": 10.741}, "sites": [["Cu", "2a", 0, 0, 0], ["Cu", "4d", 0, 0.5, 0.25], ["Sb", "2b", 0, 0, 0.5], ["S", "8i", 0.238, 0.238, 0.1317]], "relaxed_in": "r²SCAN", "starting_structure": "a measured one from the Crystallography Open Database"}, "ground_state": {"method": "r²SCAN", "program": "dft", "energy_above_hull_meV_per_atom": 15, "magnetic_order": "none"}, "notes_on_the_results": {"notes": ["The zone's boundary is listed only where a wave doubles the cell. The softest mode there has 69% of its kinetic energy on Cu and 25% on S, and moves the atoms mostly perpendicular to c. Cu moves furthest.", "It's calculated as a metal, without LO–TO splitting, so if the real crystal has a gap, the top of each band of modes may be too low."]}, "run_times": {"this_property": ["r²SCAN single point (8 atoms, 600 k-points): 25 s on 4 vCPUs (Intel Xeon).", "r²SCAN single point, 34 runs: from 13 s (8 atoms, 600 k-points) to 1.7 min (16 atoms, 300 k-points) on 16 vCPUs, summing to 30 min.", "phonopy, phonon spectrum and thermal properties from given force constants (8 atoms): 1 s on 4 vCPUs (Intel Xeon).", "phonopy, phonon density of states from given force constants (8 atoms): 1 s on 4 vCPUs (Intel Xeon).", "phonopy, phonon dispersion from given force constants (8 atoms): 1 s on 4 vCPUs (Intel Xeon).", "Together these used 8.0 vCPU-hours."]}}